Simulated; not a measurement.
{"formula": "Co2ZrSi", "space_group": "Cmcm", "property": "orbital make-up of the electronic states", "method": {"name": "r²SCAN, with Löwdin's projections of the states", "program": "our DFT code", "known_error": "In our tests on 61 crystals, our DFT code and VASP agreed within 0.05 eV on a centre and 1 point on a share nine times in ten, but another choice of orbitals often changes a share by 10 to 60% of itself, and typically moves a centre by 0.1 eV, or by 0.3 for an early metal's d and 0.7 for a metal's p."}, "notes": ["Our DFT code projects the states on free atoms' orbitals, made orthogonal by Löwdin's method, and our own script averages over energy, so counts and shares are approximate.", "A shell's centre is the mean energy of the middle 80% of its filled states, over all its element's atoms, and its marks are the means around their 10% and 90% points. Its count includes its share of the bonds, so a formally empty shell has one too.", "Energies are from the valence-band top, and states are counted down to −12 eV, or −17 for Zr 4d and Si 3p. A shell may have gaps between its marks, so its centre is a mean and needn't be a level. Weight in a distant band can pull a mark far out, and the centre too.", "The shares of the highest filled and the lowest empty state are means over any states that are degenerate with them. Those within 0.3 eV can differ, since a flatter band nearby can outweigh that state.", "The rest of the states lies in shells that aren't named, such as most elements' outer s, or in no orbital, as between the atoms. Most metals' empty p shells aren't projected on, so their neighbours' counts and shares take in part of that weight.", "The remaining notes are on the crystal's structure and ground state.", "r²SCAN puts the magnetic metals Cr, Fe and Co too low in energy beside many of their compounds, so one that has been made can seem unstable, most of all where that element is among its competing phases.", "r²SCAN can choose the wrong magnetic order, or give one to a crystal that really has none."], "caution": "The crystal's structure or ground state is in some doubt; see the notes after the results.", "structure": {"cell": {"a": 3.255, "b": 9.954, "c": 6.83}, "sites": [["Co", "8f", 0, 0.1425, 0.049], ["Zr", "4c", 0, 0.4605, 0.25], ["Si", "4c", 0, 0.7363, 0.25]], "relaxed_in": "r²SCAN", "starting_structure": "a calculated one from the Alexandria database"}, "values": {"filled_shells": {"Co 3d": {"electrons_per_atom": 7.8, "centre_eV": -2.46, "lower_mark_eV": -4.2, "upper_mark_eV": -1.0}, "Zr 4d": {"electrons_per_atom": 3.2, "centre_eV": -2.58, "lower_mark_eV": -5.7, "upper_mark_eV": -0.9}, "Si 3p": {"electrons_per_atom": 3.1, "centre_eV": -4.17, "lower_mark_eV": -6.3, "upper_mark_eV": -1.5}}, "shares_within_0.3_eV_of_the_valence_band_top_percent": {"Co 3d": 44, "Zr 4d": 28, "Si 3p": 9, "the rest": 19}, "shares_within_0.3_eV_of_the_conduction_band_bottom_percent": {"Co 3d": 65, "Zr 4d": 21, "Si 3p": 9, "the rest": 5}, "shares_of_the_highest_filled_state_percent": {"Co 3d": 38, "Zr 4d": 27, "Si 3p": 8, "the rest": 27}, "shares_of_the_lowest_empty_state_percent": {"Co 3d": 55, "Zr 4d": 25, "Si 3p": 15, "the rest": 4}}, "ground_state": {"method": "r²SCAN", "program": "our DFT code", "energy_above_hull_meV_per_atom": 69, "magnetic_order": "antiferromagnetic"}, "notes_on_the_results": {"notes": ["The remaining notes are on the crystal's structure and ground state.", "Calculated moments can open a gap as narrow as this crystal's in one that is really a metal, as r²SCAN's do in TaSe₂, though a real gap may also be wider."]}, "run_times": {"this_property": ["Our DFT code, r²SCAN single point with density of states (8 atoms, 500 k-points, 2,592-point k-mesh for the density of states, spin-polarised): 54 s on 16 vCPUs (AMD EPYC)."]}}